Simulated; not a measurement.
{"formula": "RhIr5Al6", "space_group": "Cmmm", "property": "relaxed structure and formation energy", "method": {"name": "r²SCAN", "program": "our DFT code", "known_error": "On alloys and other crystals with few anions or none in our tests, it missed measured formation enthalpies by 0.05 eV per atom and volumes by 1.5% on average. Its competing phases and elements may have used any of our builds. Put on one zero, their energies agreed within 0.13 meV per atom in nine of ten, but about one magnetic run in fifty ended in another state."}, "notes": ["A learned potential took the relaxation's first steps, and DFT finished it. No distortion of lower symmetry was looked for, except any that an order of spins or orbitals brings, so the crystal may be unstable against one.", "The values with spin–orbit coupling rest on a further run, with no atom moved. All the others leave it out. In our tests on six compounds, our DFT code and VASP differed by 0.01 eV per atom on average in the coupling's effect on the formation energy.", "The hull is built from a list of measured and predicted phases of these elements, in the same method. Most of those were relaxed by a learned potential and then loosely by DFT, which in a few left the potential's cell as it was.", "In our tests the cohesive energies of 22 transition metals missed by 0.4 eV per atom on average, and a compound carries its elements' errors in proportion.", "The states at the Fermi level are averaged over about 0.1 eV.", "A label such as Ir1 counts that element's sites, in the structure's order.", "The formation energy is relative to fcc Rh, fcc Ir and fcc Al.", "Our list of phases has no other structure of this formula, so none was compared."], "values": {"formation_energy_eV_per_atom": -1.061, "energy_above_hull_meV_per_atom": 0, "cohesive_energy_eV_per_atom": 6.28, "band_gap_eV": 0.0, "states_at_fermi_level_per_eV_per_atom": 0.23, "unenhanced_sommerfeld_coefficient_mJ_per_K2_per_mol_of_atoms": 0.53, "density_g_per_cm3": 12.68, "volume_Å3_per_atom": 13.38, "magnetic_order": "none", "formation_energy_with_spin_orbit_eV_per_atom": -1.037, "band_gap_with_spin_orbit_eV": 0.0, "states_at_fermi_level_with_spin_orbit_per_eV_per_atom": 0.23, "dimensions_of_bonding": 3, "is_polar": false, "nearest_neighbours_Å": {"Ir–Al": 2.58, "Rh–Al": 2.58}, "neighbours": {"Rh": "8 Al at 2.58 Å and 6 Ir at 2.99 Å", "Ir1": "8 Al (4 at 2.59 and 4 at 2.60 Å), 4 Ir at 2.99 Å and 2 Rh at 2.99 Å", "Ir2": "8 Al (2 at 2.58 and 6 at 2.59 Å), 2 Rh at 2.99 Å and 4 Ir at 2.99 Å", "Ir3": "8 Al (4 at 2.59 and 4 at 2.60 Å) and 6 Ir at 2.99 Å", "Al1": "6 Ir (2 at 2.58 and 4 at 2.60 Å), 2 Rh at 2.58 Å and 6 Al (1 at 2.97, 4 at 2.98 and 1 at 3.01 Å)", "Al2": "1 Rh at 2.58 Å, 7 Ir (6 at 2.59 and 1 at 2.60 Å) and 6 Al (3 at 2.98 and 3 at 3.00 Å)"}, "lowest_mixture_of_other_formulas": [{"formula": "RhIr4Al5", "space_group": "P4/mmm", "share_of_atoms": 0.833, "formation_energy_eV_per_atom": -1.066, "structure_is_from": "OQMD"}, {"formula": "IrAl", "space_group": "Pm-3m", "share_of_atoms": 0.167, "formation_energy_eV_per_atom": -1.037, "structure_is_from": "the Materials Project"}], "energy_above_that_mixture_meV_per_atom": 0}, "structure": {"cell": {"a": 4.23, "b": 12.687, "c": 5.983}, "sites": [["Rh", "2a", 0, 0, 0], ["Ir", "2d", 0, 0, 0.5], ["Ir", "4i", 0, 0.3334, 0], ["Ir", "4j", 0, 0.3332, 0.5], ["Al", "4l", 0, 0.5, 0.2483], ["Al", "8n", 0, 0.166, 0.249]], "relaxed_in": "r²SCAN", "before_relaxation": {"source": "a calculated one from the Alexandria database", "space_group": "Cmmm", "cell": {"a": 4.272, "b": 12.825, "c": 6.007}, "sites": [["Rh", "2a", 0, 0, 0], ["Ir", "2d", 0, 0, 0.5], ["Ir", "4i", 0, 0.3332, 0], ["Ir", "4j", 0, 0.3332, 0.5], ["Al", "4l", 0, 0.5, 0.2482], ["Al", "8n", 0, 0.166, 0.2489]]}}, "notes_on_the_results": {"notes": ["The relaxed crystal is itself among the listed phases, one from Alexandria.", "No lower state came from starting with parallel or opposed spins."]}, "run_times": {"relaxation_and_ground_state": ["The learned potential PET-MAD, first guess at the structure, which DFT may not use (12 atoms): 13 s on 4 vCPUs (AMD EPYC).", "Our DFT code, r²SCAN single point, 6 runs (12 atoms): from 10 s (192 k-points, light settings) to 18 s (192 k-points, spin-polarised, light settings) on 4 vCPUs (AMD EPYC), summing to 90 s.", "Our DFT code, r²SCAN single point, 4 runs (24 atoms, 96 k-points, spin-polarised, light settings): 7 to 18 s each on 16 vCPUs (AMD EPYC), summing to 57 s.", "Our DFT code, r²SCAN relaxation (12 atoms, 216 k-points, 4 steps): 9 s on 16 vCPUs (AMD EPYC).", "Our DFT code, r²SCAN single point with band energies (12 atoms, 270 k-points, bands at 244 k-points): 10 s on 16 vCPUs (AMD EPYC).", "Our DFT code, r²SCAN single point with density of states (12 atoms, 144 k-points, 1,152-point k-mesh for the density of states): 11 s on 16 vCPUs (AMD EPYC).", "Our DFT code, r²SCAN+SOC single point with density of states (12 atoms, 144 k-points, 1,152-point k-mesh for the density of states): 28 s on 16 vCPUs (AMD EPYC).", "Together these used 38 vCPU-minutes."]}}